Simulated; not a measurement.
{"step": "Al(CH3)2I* → Al(CH3)2* + I*", "face": "γ-TiAl(110)", "about": "Part of a network of reactions for the thermal atomic layer deposition of TiAl on itself. The slab was cut from the crystal at rev-vdW-DF2's lattice (a = 2.808, c = 4.064 Å), and is 8.4 Å thick, with its lowest 57% of atoms held and Al outermost. Its indices are those of the usual four-atom cell, whose a is √2 times that one. In rev-vdW-DF2 it had the lowest surface energy, by only 1 to 3%, of 8 endings of 5 low-index faces that aren't polar, each in its smallest cell, at chemical potentials midway between those of the film's equilibria with its two neighbouring solids. In rev-vdW-DF2's tests of this slab with Cl, CO and an adatom, a finer k-mesh than the energies' moved an energy of adsorption by up to 0.02 eV (1.3%), a wider cell (where the site was the same) by 0.02 eV (1.4%), and more held layers by 0.09 eV (6.0%), where the percentages are of those energies' mean size. The film is taken to be this form of the crystal, though it may grow in another, or be amorphous. The clean slab has no moment in rev-vdW-DF2, but r²SCAN+rVV10 has a magnetic state that is 5 meV an atom lower, which isn't used.", "method": "Plane-wave PAW DFT in our DFT code. rev-vdW-DF2 made the structures and vibrations, from starts that learned potentials proposed, and r²SCAN+rVV10, optB88-vdW and RPBE are single points on those structures. optB88-vdW is close kin to rev-vdW-DF2, so their agreement shows little, and RPBE has no dispersion, so it binds large fragments too weakly. A star marks what is adsorbed. Each fragment is alone in its cell on a clean face, where a film that grows is crowded and rough. Energies are electronic, with no zero-point energy unless they say so. The slab is Al48Ti36, with its lowest 48 atoms held, in a cell of 1.37 nm² by 25 Å, with a dipole correction. Its k-mesh is 2×2 shifted for structures and 3×3 for energies, which are extrapolated from a Gaussian smearing of 0.2 eV. Each energy had a search for lower electronic states. rev-vdW-DF2's also tested for a magnet, and the other methods have spin only where it found one. Wavenumbers are with the slab held still, so by the reduced mass the stretch of a bond to one of its atoms is too low, by up to about half where that atom is much the lighter. Reactants and products are each at their lowest found, and apart, from runs that aren't among those timed here. Free molecules and solids were relaxed in rev-vdW-DF2 too, in cells and meshes of their own, and each method has one cutoff for them and the slab. Atoms count as bonded within 1.22 times the sum of their covalent radii plus 0.1 Å, and hollows of different stacking aren't told apart.", "search": "The learned potential PET-MAD began 18 scans and 40 guesses with the bonds half made, and refined the lowest, which it also tried at 24 other places. Another learned potential climbed from 32 copies of the lowest tops. DFT tried 3 of the lowest paths, and a lower one may exist. Moves between sites and conformers are taken to be faster than the step. One calculator jumped between all these structures, which is the likely cause of any warning on its trajectory's energy.", "known_errors": ["Against 15 barriers of small molecules on Ru, Rh, Ir and NiAl, derived from measurements (three are those of functionals that match molecular beams, one of them RPBE), the mean absolute error was 0.41 eV (46% of the mean size) in rev-vdW-DF2, 0.50 (55%) in r²SCAN+rVV10, 0.35 (39%) in optB88-vdW and 0.16 (18%) in RPBE. On average rev-vdW-DF2 put the 7 from the gas 0.56 eV (77%) too low, the 5 splittings on the surface 0.29 eV (31%) too low and the 3 recombinations 0.28 eV (22%) too high. In rev-vdW-DF2, 29 differences between them of over 0.2 eV (0.87 on average) were 58% off, and 86% had the right sign. So rev-vdW-DF2 missed our pass mark (0.2 eV and 25%, with differences under 50% off and 85% right in sign). RPBE met it. Trends between faces are barely tested. No measured case had a halogen, a precursor or a large ligand, or was on Mo or a silicide.", "In all 26 whole reactions that were checked against tabulated enthalpies (of metal halides, carbonyls and RuO₄), all four methods put the way from the gaseous precursor to the film too far uphill, by a mean 1.6 to 1.9 eV a molecule (47% to 57% of the mean size). Their spread doesn't show this error, and how it's shared among the steps is unknown.", "A random 162 steps were searched again on PET-MAD alone, about three times as hard and from another seed. In rev-vdW-DF2 its top was over 0.1 eV lower (about 14% of a typical barrier) in 24, and that much higher in 11. Only 10 of the lower ones were converged saddles that lead to the products, and those were at most 0.5 eV lower.", "As a test of the program alone, VASP made r²SCAN+rVV10 single points on the same structures for 1099 steps of smaller fragments without spin. Its barriers differed from our DFT code's by a mean 0.004 eV (0.6% of their mean size), and by at most 0.03."], "outcome": "On the lowest proposed path DFT found no saddle, and its start relaxed straight to the products. The top is no stationary point: DFT relaxed it with its reacting coordinates held where PET-MAD's path was highest, and with springs on any other bond within the adsorbate that was about to part.", "top_above_the_free_molecule_eV": {"rev-vdW-DF2": -1.35, "r²SCAN+rVV10": -1.52, "optB88-vdW": -1.33, "RPBE": -0.47, "range": "1.05 eV, 90% of their mean size (0.19 eV without RPBE)", "signs": "agree"}, "rates": {"about": "By transition-state theory, at kT/h over the highest in free energy of the top and the two sides, with no tunnelling, diffusion or count of equivalent paths. Where two fragments meet, a constant is per site, and is to be multiplied by both coverages. The adsorbate's atoms vibrate harmonically on a rigid slab, with imaginary modes and those under 50 cm⁻¹ raised to that, which understates the entropy of what is loosely bound.", "°C": [200, 300, 400], "backward": {"rev-vdW-DF2_zero_point_change_to_the_top_eV": 0.02, "rev-vdW-DF2_prefactor_over_the_top_at_300_°C_per_s": "8.7e+10", "log10_rate_constant_per_s": {"rev-vdW-DF2": [12.7, 12.3, 12.1], "r²SCAN+rVV10": [13.0, 13.1, 12.8], "optB88-vdW": [12.5, 12.2, 12.0], "RPBE": [11.8, 11.6, 11.5], "range": [1.2, 1.5, 1.3], "range_without_RPBE": [0.5, 0.9, 0.8]}}}, "in_rev-vdW-DF2": {"apart": {"Al(CH3)2*": "Al to 4 Al and 1 Ti", "I*": "I to 2 Al"}, "along_the_path": {"top": {"eV_against_the_top_on_the_structures_mesh": 0.0, "parting_Al1–I10_Å": 2.94, "bonded": "Al to 3 Al and 1 Ti; C to 1 Al; I to 1 Al"}, "after": {"eV_against_the_top_on_the_structures_mesh": -0.16, "parting_Al1–I10_Å": 3.84, "bonded": "Al to 4 Al and 1 Ti; C to 1 Al; I to 2 Al"}}, "at_the_top": {"bonds_to_the_slab_Å": {"Al1–Al(s)": [2.6, 2.87, 3.04], "Al1–Ti(s)": [2.8], "C6–Al(s)": [2.19], "I10–Al(s)": [2.77]}, "own_bonds_Å": {"Al1–C2": 1.98, "Al1–C6": 2.22, "Al1–I10": 2.94}, "bader_charge_e": -1.04, "bader_charges_e": {"Al1": 1.23, "C2": -0.7, "C6": -0.9, "I10": -0.71}, "work_function_eV": {"clean": 4.29, "with_it": 4.46}, "d_band_centre_of_the_bonded_atoms_when_clean_eV": 1.13, "largest_move_of_a_slab_atom_Å": 0.23, "wavenumbers_cm-1": "23 30 80 85 122 142 144 148 168 198 230 276 376 528 600 629 644 666 1173 1186 1379 1380 1391 1394 2903 2904 2961 2978 2998 3002", "structure_Å": "Al1 0.00 0.00 1.55; C2 -1.32 0.20 3.02; H3 -2.00 -0.66 3.06; H4 -0.80 0.28 3.99; H5 -1.94 1.10 2.90; C6 1.54 1.40 2.34; H7 1.54 0.72 3.21; H8 2.59 1.72 2.28; H9 0.94 2.29 2.58; I10 1.49 -2.21 2.81; Ti(s) -0.22 -0.25 -1.23; Al(s) -2.34 1.13 -0.02; Al(s) 1.86 1.19 0.19; Al(s) 1.82 -1.69 0.12"}}, "notes": ["Al(CH3)2I* has no energy, as it relaxed to Al(CH3)* + CH3* + I*.", "Past the top further bonds part, to give Al(CH3)* + CH3* + I*, so the path doesn't end at the equation's products, and any backward rate follows only from detailed balance.", "No barrier was sought between the gas and its adsorbed state."], "run_times": ["a search for a fragment's poses with the learned potential PET-MAD (94 atoms): 792 s on 16 vCPUs (AMD EPYC).", "a search for a step's saddles with the learned potential PET-MAD (94 atoms): 1,559 s on 16 vCPUs (Intel Xeon).", "rev-vdW-DF2 search for a saddle and its ends in our DFT code, with the learned potential PET-MAD choosing the steps, 2 runs (94 atoms): 133 to 1,436 s each on 16 vCPUs (AMD EPYC, Intel Xeon).", "rev-vdW-DF2 relaxation of a slab in our DFT code (84 atoms): 24 s on 16 vCPUs (AMD EPYC).", "rev-vdW-DF2 single point on a slab in our DFT code, with a search for lower electronic states, 3 runs (84 to 94 atoms): 22 to 295 s each on 16 vCPUs (AMD EPYC).", "r²SCAN+rVV10 single point on a slab in our DFT code, with a search for lower electronic states, 2 runs (84 to 94 atoms): 85 to 204 s each on 16 vCPUs (AMD EPYC, Intel Xeon).", "optB88-vdW single point on a slab in our DFT code, with a search for lower electronic states, 2 runs (84 to 94 atoms): 35 to 157 s each on 16 vCPUs (AMD EPYC, Intel Xeon).", "RPBE single point on a slab in our DFT code, with a search for lower electronic states, 2 runs (84 to 94 atoms): 26 to 91 s each on 16 vCPUs (AMD EPYC, Intel Xeon).", "searches for saddles and their ends with a learned potential, and not DFT (94 atoms): 20 s on one shared H100.", "rev-vdW-DF2 force constants of an adsorbate by finite differences in our DFT code, 2 runs (94 atoms): 409 to 427 s each on 16 vCPUs (AMD EPYC)."]}